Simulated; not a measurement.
{"formula": "RbLuZnSe3", "space_group": "Cmcm", "property": "effective masses", "method": {"name": "r²SCAN+rVV10 without spin–orbit coupling or phonons, as the bare bands' conductivity masses, averaged over each edge's carriers at 300 K", "program": "The DFT code and BoltzTraP2 26.3.1", "known_error": "In our tests against HSE06 with spin–orbit coupling, r²SCAN's mean masses were 8% off for the electrons of 12 semiconductors and 13% off for the holes of nine, which were mostly too light."}, "notes": ["A carrier's mass is the harmonic mean over directions.", "The distance to the next band is the least at one k-point, among the states within 0.1 eV of the edge.", "Coordinates of k are in the reciprocal axes of the conventional cell.", "The remaining notes are on the crystal's structure and ground state.", "The gap in r²SCAN+rVV10 is typically 20 to 30% too narrow, by our tests."], "values": {"electron_mass_mₑ": 0.53, "electron_masses_by_direction_mₑ": {"along a": 0.24, "along c": 1.1, "along b": 1.6}, "electron_density_of_states_mass_mₑ": 0.8, "effective_density_of_conduction_states_at_300_K_per_cm3": 1.8e+19, "conduction_bottom_at": "zone-boundary point k = (0, 1, 0)", "distance_to_the_next_conduction_band_eV": 0.32, "hole_mass_mₑ": 0.6, "hole_masses_by_direction_mₑ": {"along a": 0.24, "along c": 1.8, "along b": 3.4}, "hole_density_of_states_mass_mₑ": 1.0, "effective_density_of_valence_states_at_300_K_per_cm3": 2.6e+19, "valence_top_at": "Γ", "distance_to_the_next_valence_band_eV": 0.08}, "structure": {"cell": {"a": 4.053, "b": 15.032, "c": 10.696}, "sites": [["Rb", "4c", 0, 0.2561, 0.25], ["Lu", "4a", 0, 0, 0], ["Zn", "4c", 0, 0.54, 0.25], ["Se", "4c", 0, 0.9402, 0.25], ["Se", "8f", 0, 0.3768, 0.5565]], "relaxed_in": "r²SCAN+rVV10", "starting_structure": "a calculated one, made by putting other elements into a structure from the Materials Project or the Crystallography Open Database and relaxing it with the learned potential PET-OMat"}, "ground_state": {"method": "r²SCAN+rVV10", "program": "dft", "energy_above_hull_meV_per_atom": 0, "magnetic_order": "none"}, "run_times": {"this_property": ["r²SCAN+rVV10 single point with band energies, 6 runs (12 atoms, 48 k-points): from 7 s (bands at 42 k-points) to 29 s (bands at 101 k-points) on 16 vCPUs (Intel Xeon), summing to 2.0 min.", "BoltzTraP2, band interpolation and Boltzmann transport (12 atoms, 6 bands, 620 irreducible k-points): 11 s on 4 vCPUs (AMD EPYC).", "Together these used 34 vCPU-minutes."]}}